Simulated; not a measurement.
{"formula": "CaSb3F15", "space_group": "P2_12_12_1", "property": "Mössbauer parameters", "of": {"nucleus": "121Sb"}, "method": {"name": "r²SCAN", "program": "dft", "known_error": "In our tests its isomer shifts missed 16 measured ones by 0.5 mm/s on average, and its quadrupole couplings missed 83 measured ones of various elements, three of them Sb's, by 10% in the median."}, "notes": ["The parameters are for atoms at rest. Velocities are for the γ ray of 37.13 keV. The coupling is eQVzz, for the ground level's tabulated quadrupole moment Q of −543 mb (Stone, IAEA, INDC(NDS)-0833, 2021). A site's number counts its element's sites in the structure's order.", "The isomer shift is against InSb, from the density at the nucleus by a straight line that is fitted to the measured shifts of 16 sites. In our tests that line put InSb itself at +0.47 mm/s, and not at zero. How well it ranks similar crystals hasn't been tested.", "Spin–orbit coupling is left out, which can move the gradients at and beside Sb. In our tests it moved some heavy elements' by next to nothing, and Bi's in Bi₂Se₃ by over half.", "The remaining notes are on the crystal's structure and ground state.", "The gap of a halide in r²SCAN is typically 25 to 35% too narrow, by our tests."], "structure": {"cell": {"a": 10.663, "b": 10.263, "c": 11.382}, "sites": [["Ca", "4a", 0.1147, 0.2502, 0.3865], ["Sb", "4a", 0.0084, 0.7171, 0.7599], ["Sb", "4a", 0.1916, 0.009, 0.1039], ["Sb", "4a", 0.1933, 0.4928, 0.0999], ["F", "4a", 0.0328, 0.5464, 0.8209], ["F", "4a", 0.0401, 0.5875, 0.0847], ["F", "4a", 0.0693, 0.874, 0.1228], ["F", "4a", 0.0438, 0.2723, 0.5818], ["F", "4a", 0.0932, 0.0773, 0.9829], ["F", "4a", 0.105, 0.1128, 0.2177], ["F", "4a", 0.1255, 0.3994, 0.2306], ["F", "4a", 0.133, 0.3641, 0.9996], ["F", "4a", 0.1517, 0.5969, 0.6154], ["F", "4a", 0.1837, 0.8647, 0.5844], ["F", "4a", 0.1772, 0.7654, 0.8109], ["F", "4a", 0.2237, 0.0998, 0.4934], ["F", "4a", 0.2362, 0.4135, 0.4708], ["F", "4a", 0.219, 0.0726, 0.7269], ["F", "4a", 0.2516, 0.3774, 0.7037]], "relaxed_in": "r²SCAN", "starting_structure": "a guess, made by putting other elements into another crystal's structure, and relaxing or resizing it with learned potentials"}, "values": {"sites": {"Sb1": {"isomer_shift_mm_per_s": -5.77, "quadrupole_coupling_mm_per_s": 17.77, "Vzz_1e21_V_per_m2": -40.5, "asymmetry": 0.23, "Vzz_axis": "at 41° to its shortest bond (to F)"}, "Sb2": {"isomer_shift_mm_per_s": 10.12, "quadrupole_coupling_mm_per_s": -3.12, "Vzz_1e21_V_per_m2": 7.11, "asymmetry": 0.73, "Vzz_axis": "towards a neighbouring F"}, "Sb3": {"isomer_shift_mm_per_s": 10.08, "quadrupole_coupling_mm_per_s": 4.48, "Vzz_1e21_V_per_m2": -10.2, "asymmetry": 0.29, "Vzz_axis": "towards a neighbouring F"}}, "mean_isomer_shift_mm_per_s": 4.81}, "ground_state": {"method": "r²SCAN", "program": "dft", "energy_above_hull_meV_per_atom": 0, "magnetic_order": "none"}, "notes_on_the_results": {"notes": ["By Löwdin's projections, Sb1's valence shell holds 1.77 s and 1.43 p electrons, of which the p orbital along the axis of Vzz holds 0.67 electrons, and the two across it 0.38 each on average; Sb2's valence shell holds 0.87 s and 1.44 p electrons, of which the p orbital along the axis of Vzz holds 0.48 electrons, and the two across it 0.48 each on average; Sb3's valence shell holds 0.87 s and 1.44 p electrons, of which the p orbital along the axis of Vzz holds 0.48 electrons, and the two across it 0.48 each on average. These counts move charge from anions to cations, so they compare only between sites with like neighbours, and to about 0.03 electron. In our tests such counts followed large changes of a gradient, but not always those of about 10%. In a few test crystals an s electron was worth about −19 mm/s of shift, and a p electron +1."]}, "run_times": {"this_property": ["r²SCAN single point with electric field gradients (76 atoms, 36 k-points): 2.4 min on 16 vCPUs (Intel Xeon).", "r²SCAN single point (76 atoms, 36 k-points): 2.9 min on 16 vCPUs (Intel Xeon).", "Together these used 85 vCPU-minutes."]}}